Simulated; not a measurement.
{"series": "Interstitial H at the dislocations of 3C-SiC", "what_changes": "the dislocation", "about": "These values are gathered from the members' own records, and the series may have further members that aren't given here. A pair of members is compared in the methods that have both. The methods disagree on it if two put it in opposite orders, each by more than any stated margin, and it's otherwise too close to tell if one is within that margin. Signs are counted likewise. A percentage is null where the mean size is within the margin. Agreement between methods doesn't show that they're right.", "quantities": [{"quantity": "the binding energy at the best place found, with the Fermi level at mid-gap unless a note says otherwise, in eV (positive for attraction)", "methods_and_checks": ["Plane-wave PAW DFT, on periodic arrays of dislocations 1 to 4 nm apart. r²SCAN relaxed the structures, and the other methods are single points. This kind of calculation missed its small check against measurements. In Si, r²SCAN binds neutral O 44% and neutral B 90% more strongly than measured, and neutral Au 53% more weakly, though measurements average over sites. A weaker check of sites, mostly against images of nitride alloys, passed with 9 of 10: in eight cases in GaN, AlN and diamond (four from one experiment) r²SCAN puts the solute on the observed side of the core, as its size alone would, and in GaN it picks the dislocation that gathers more Al, but not the one that gathers more Mg. Binding energies in other hosts, and the charge levels, are unchecked."], "members": [{"member": "90° Shockley partial (C core; double period)", "note": "Its charge is 0 at the core and +1 in the perfect crystal.", "r²SCAN": 1.63, "HSE06": 1.25, "dielectric-dependent r²SCAN hybrid": 1.62}, {"member": "90° Shockley partial (Si core; double period)", "note": "Its charge is +1 at the core and +1 in the perfect crystal.", "r²SCAN": 1.47, "HSE06": 1.37, "dielectric-dependent r²SCAN hybrid": 1.49}, {"member": "30° Shockley partial (C core)", "note": "Its charge is 0 at the core and +1 in the perfect crystal. Its record lists doubts.", "r²SCAN": 2.36, "HSE06": 1.96, "dielectric-dependent r²SCAN hybrid": 2.34}, {"member": "30° Shockley partial (Si core)", "note": "Its charge is +1 at the core and +1 in the perfect crystal.", "r²SCAN": 1.55, "HSE06": 1.42, "dielectric-dependent r²SCAN hybrid": 1.56}, {"member": "Lomer edge dislocation (C core)", "note": "Its charge is +1 at the core and +1 in the perfect crystal. Its record lists other doubts."}, {"member": "Lomer edge dislocation (Si core)", "note": "Its charge is +1 at the core and +1 in the perfect crystal. Its record lists doubts.", "r²SCAN": 2.23, "HSE06": 2.21, "dielectric-dependent r²SCAN hybrid": 2.31}, {"member": "perfect screw dislocation (glide set)", "note": "Its charge is +1 at the core and +1 in the perfect crystal.", "r²SCAN": 2.15, "HSE06": 2.07, "dielectric-dependent r²SCAN hybrid": 2.19}]}]}